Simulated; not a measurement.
{"formula": "Pd4Ag5", "space_group": "I4/mmm", "property": "relaxed structure and formation energy", "method": {"name": "r²SCAN", "program": "dft", "known_error": "On alloys and other crystals with few anions or none in our tests, it missed measured formation enthalpies by 0.05 eV per atom and volumes by 1.5% on average. Its competing phases and elements may have used any of our builds. Put on one zero, their energies agreed within 0.13 meV per atom in nine of ten, but about one magnetic run in fifty ended in another state."}, "notes": ["A learned potential took the relaxation's first steps, and DFT finished it. No distortion of lower symmetry was looked for, except any that an order of spins or orbitals brings, so the crystal may be unstable against one.", "The hull is built from a list of measured and predicted phases of these elements, in the same method. Most of those were relaxed by a learned potential and then loosely by DFT, which in a few left the potential's cell as it was.", "In our tests the cohesive energies of 22 transition metals missed by 0.4 eV per atom on average, and a compound carries its elements' errors in proportion.", "The states at the Fermi level are averaged over about 0.1 eV.", "A label such as Ag1 counts that element's sites, in the structure's order.", "The formation energy is relative to fcc Pd (ferromagnetic in r²SCAN, unlike the real metal; the moments lower that metal by about 10 meV per Pd atom) and fcc Ag."], "values": {"formation_energy_eV_per_atom": -0.071, "energy_above_hull_meV_per_atom": 5, "cohesive_energy_eV_per_atom": 3.49, "band_gap_eV": 0.0, "states_at_fermi_level_per_eV_per_atom": 0.29, "unenhanced_sommerfeld_coefficient_mJ_per_K2_per_mol_of_atoms": 0.69, "density_g_per_cm3": 11.04, "volume_Å3_per_atom": 16.13, "magnetic_order": "none", "dimensions_of_bonding": 3, "is_polar": false, "nearest_neighbours_Å": {"Ag–Ag": 2.81, "Pd–Ag": 2.82}, "neighbours": {"Pd": "8 Ag (4 at 2.82 and 4 at 2.84 Å) and 4 Pd (2 at 2.83 and 2 at 2.84 Å) [cuboctahedron]", "Ag1": "4 Ag at 2.81 Å and 8 Pd at 2.84 Å [cuboctahedron]", "Ag2": "6 Ag (1 at 2.81, 4 at 2.86 and 1 at 2.89 Å) and 6 Pd (4 at 2.82 and 2 at 2.84 Å) [cuboctahedron]"}, "lowest_mixture_of_other_formulas": [{"formula": "PdAg", "space_group": "R-3m", "share_of_atoms": 0.778, "formation_energy_eV_per_atom": -0.076, "structure_is_from": "the Materials Project"}, {"formula": "PdAg3", "space_group": "P4/mmm", "share_of_atoms": 0.222, "formation_energy_eV_per_atom": -0.075, "structure_is_by_analogy": true}], "energy_above_that_mixture_meV_per_atom": 5}, "structure": {"cell": {"a": 8.514, "c": 4.005}, "sites": [["Pd", "8h", 0.333, 0.333, 0], ["Ag", "2a", 0, 0, 0], ["Ag", "8i", 0.3303, 0, 0]], "relaxed_in": "r²SCAN", "before_relaxation": {"source": "a calculated one from the Alexandria database", "space_group": "I4/mmm", "cell": {"a": 8.636, "c": 4.025}, "sites": [["Pd", "8h", 0.3331, 0.3331, 0], ["Ag", "2a", 0, 0, 0], ["Ag", "8i", 0.3302, 0, 0]]}}, "notes_on_the_results": {"notes": ["Another structure of this formula, one from Alexandria in space group C2/m, lies 5 meV per atom below the crystal, which counts as a tie, and has nearly the same volume.", "No lower state came from starting with parallel spins."]}, "run_times": {"relaxation_and_ground_state": ["The learned potential PET-MAD, first guess at the structure, which DFT may not use (9 atoms): 14 s on 4 vCPUs (AMD EPYC).", "r²SCAN single point, 5 runs (9 atoms): from 9 s (320 k-points, light settings) to 17 s (648 k-points) on 4 vCPUs (AMD EPYC), summing to 67 s.", "r²SCAN relaxation, 2 runs (9 atoms, 5 steps): 8 s (320 k-points) and 10 s (648 k-points) on 16 vCPUs (AMD EPYC).", "r²SCAN single point with band energies (9 atoms, 320 k-points, bands at 150 k-points): 9 s on 16 vCPUs (AMD EPYC).", "Together these used 13 vCPU-minutes."]}}